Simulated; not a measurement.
{"formula": "YBiO4", "space_group": "P2/c", "property": "point defect", "of": {"defect": "O vacancy", "site": ["O", "4g", 0.2529, 0.4508, 0.9779]}, "method": {"name": "DD-RSH-CAM supercell at one k-point, with the atoms held where r²SCAN left them after a search in PBEsol, and corrected for its size", "program": "VASP 6.6.1, with our DFT code for the band gap and the permittivities, and pydefect 0.10.1 for the correction", "known_error": "Seven anion vacancies' levels were 0.2 eV from measured ones on average."}, "notes": ["VASP then ran DD-RSH-CAM on two of the defect's structures and on the perfect cell, with the atoms held. Those are the states that were stable in r²SCAN or might become so, and the hybrid hasn't tested any other charge. The valence-band top is the perfect cell's highest level, moved by r²SCAN's step from its k-point to the true top, and the gap of 3.0 eV is DD-RSH-CAM's by our DFT code. These values leave out spin–orbit coupling, which widens the ground state's gap by 0.03 eV. DD-RSH-CAM's share of exact exchange falls from 100% at short range to 18% at long range, which is the inverse of the crystal's electronic permittivity, and is half way between at 0.3 Å.", "In our tests on nine oxides of Zn, Cd or main-group metals, DD-RSH-CAM's gap was always wider than the measured one, by 0.7 eV on average. So this gap may be too wide, and levels may lie nearer one edge or both than is given.", "The remaining notes are on the crystal's structure and ground state.", "The gap in r²SCAN is typically 20 to 30% too narrow, by our tests."], "caution": "Some of these results are doubtful; see the notes after them.", "values": {"host_band_gap_eV": 3.04, "stable_charges": null, "transition_levels": [{"charges": "+2/0", "above_valence_band_eV": null, "below_conduction_band_eV": null}]}, "structure": {"cell": {"a": 5.251, "b": 5.509, "c": 5.469, "beta": 94.39}, "sites": [["Y", "2e", 0, 0.2341, 0.25], ["Bi", "2f", 0.5, 0.7147, 0.25], ["O", "4g", 0.2442, 0.0593, 0.5709], ["O", "4g", 0.2529, 0.4508, 0.9779]], "relaxed_in": "r²SCAN", "starting_structure": "a calculated one, made by putting other elements into a structure from the Materials Project or the Crystallography Open Database and relaxing it with the learned potential PET-OMat"}, "ground_state": {"method": "r²SCAN", "program": "our DFT code", "energy_above_hull_meV_per_atom": 0, "magnetic_order": "none"}, "notes_on_the_results": {"notes": ["Charges from +2 to 0 were calculated, in a supercell of 72 atoms whose images lie 9.6 Å apart. There, at one mean-value k-point, away from Γ, VASP relaxed seven defect structures with PBEsol, and then, with r²SCAN, the best at each charge that the defect held. A relaxation stops, often at its first step in the second functional, once it is predicted to gain under 4 meV more in the first or 8 meV in the second, and that gain is counted. One that runs out of steps may have up to 50 meV left. The size correction (after Kumagai and Oba) uses a static permittivity of 18 to 32 by axis. Of two sites it is on the one that is lowest at a charge of +2, by 0.30 eV in PBEsol. Its other charges were started only there, and on another site its levels may differ.", "As the Fermi level rises through the gap, the defect's charge seems to go from +2 to 0. (+2/0) isn't settled: at a charge of +1, the search for a trapped electron found only one that has at most a quarter of its orbital on any one atom, and whose depth this method can't give. Such a carrier can still be a small polaron that one atom shares with its neighbours. By r²SCAN or r²SCAN+rVV10, with the self-interaction taken out, most that we examined had over two thirds of their orbital on seven atoms. Whatever that state's energy, the charges +2 and 0 cross 2.25 eV above the valence-band top and 0.79 eV below the conduction-band bottom. The charge of 0 may not be stable at all, since the state at a charge of +1 may lie lower. No negative state was found to be stable in the gap.", "Counting from the valence-band top, the study from r²SCAN's energies, in HSE06's gap of 2.2 eV, has (+2/0) unsettled at 1.69 eV. Not all of that study's levels are settled.", "At a charge of +2, its 2 nearest Bi (at first 2.08 to 2.39 Å away) move about 0.25 Å outwards, and its 2 nearest Y (at first 2.39 to 2.47 Å away) move about 0.15 Å outwards. At a charge of 0, its 2 nearest Bi (at first 2.08 to 2.39 Å away) move by up to 0.3 Å outwards and 0.2 Å inwards, and its 2 nearest Y (at first 2.39 to 2.47 Å away) move about 0.15 Å outwards.", "At a charge of 0, DD-RSH-CAM leaves a force of 0.8 eV/Å, net of any in the perfect cell, on an atom, so that state might gain up to some tenths of an eV by relaxing.", "No run was made at a negative charge, since the search stops where PBEsol shows no level of the defect's own for more electrons, so such a state isn't ruled out."]}, "run_times": {"this_property": ["Our DFT code, r²SCAN DFPT permittivity and Born charges with their ground state (12 atoms, 150 k-points, further k-points of its own for the field's response): 91 s on 16 vCPUs (AMD EPYC).", "Our DFT code, RPA@r²SCAN dielectric matrix at one q-point with its ground state (12 atoms, 4 k-points, 658 empty bands, 150 eV screening cutoff): 13 s on 16 vCPUs (AMD EPYC).", "Our DFT code, DD-RSH-CAM single point (12 atoms, 90 k-points): 66 s on 16 vCPUs (AMD EPYC).", "Our DFT code, DD-RSH-CAM's screened stand-in single point with band energies (12 atoms, 90 k-points, bands at 1 k-point): 71 s on 16 vCPUs (AMD EPYC).", "Our DFT code, r²SCAN single point (12 atoms, 60 k-points): 5 s on 4 vCPUs (Intel Xeon 6975P-C).", "Our DFT code, HSE06 single point with band energies (12 atoms, 90 k-points, bands at 1 k-point): 70 s on 16 vCPUs (AMD EPYC).", "Our DFT code, r²SCAN single point with band energies (12 atoms, 126 k-points, bands at 4 k-points): 10 s on 4 vCPUs (AMD EPYC).", "Our DFT code, r²SCAN DFPT Γ-point phonons, permittivity and Born charges with their ground state (12 atoms, 150 k-points, further k-points of its own for the field's response): 2.1 min on 16 vCPUs (AMD EPYC).", "pydefect, finite-size charge corrections, 11 runs: 2 to 3 s each on 4 vCPUs, summing to 27 s.", "Its runs, timed or not, include those on the perfect crystal, and the semilocal search for the defect's structures."]}}